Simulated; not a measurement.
{"formula": "PtSnSe4", "space_group": "P2/m", "property": "electric field gradients and quadrupole couplings", "method": {"name": "r²SCAN+rVV10", "program": "dft", "known_error": "In our tests on 74 crystals, 83 quadrupole couplings of various elements lay typically 10% from the measured ones, and within 25% four times in five, though small ones can be far off."}, "notes": ["The gradients are for atoms at rest. Vzz is the tensor's principal value of largest size. A site's number counts its element's sites in the structure's order.", "Spin–orbit coupling is left out, which can move the gradients at and beside Pt and Sn. In our tests it moved some heavy elements' by next to nothing, and Bi's in Bi₂Se₃ by over half."], "caution": "The crystal's structure or ground state is in some doubt; see the notes after the results.", "structure": {"cell": {"a": 6.519, "b": 3.78, "c": 5.784, "beta": 91.2}, "sites": [["Pt", "1a", 0, 0, 0], ["Sn", "1e", 0.5, 0.5, 0], ["Se", "2m", 0.3171, 0, 0.2601], ["Se", "2n", 0.1432, 0.5, 0.763]], "relaxed_in": "r²SCAN+rVV10", "starting_structure": "a calculated one from the Open Quantum Materials Database"}, "values": {"sites": {"Pt": {"Vzz_1e21_V_per_m2": null}, "Sn": {"Vzz_1e21_V_per_m2": -4.9, "asymmetry": 0.52}, "Se1": {"Vzz_1e21_V_per_m2": 16.1, "asymmetry": 0.3, "Vzz_axis": "at 15° to its shortest bond (to Pt)"}, "Se2": {"Vzz_1e21_V_per_m2": -15.5, "asymmetry": 0.11, "Vzz_axis": "at 72° to its shortest bond (to Pt)"}}}, "ground_state": {"method": "r²SCAN+rVV10", "program": "dft", "energy_above_hull_meV_per_atom": 13, "magnetic_order": "none"}, "notes_on_the_results": {"notes": ["In 10²¹ V/m², Vzz comes out as +2.75 (asymmetry 0.57) at Pt. That isn't given as a value, since it's what is left of large parts that cancel, on which our codes have disagreed.", "By Löwdin's projections, Se1's p orbital along the axis of Vzz holds 1.39 electrons, and the two across it 1.52 each on average; Se2's p orbital along the axis of Vzz holds 1.53 electrons, and the two across it 1.39 each on average. These counts move charge from anions to cations, so they compare only between sites with like neighbours, and to about 0.03 electron. In our tests an imbalance of under 0.2 electron followed the gradient poorly.", "The remaining notes are on the crystal's structure and ground state.", "The crystal's relaxation moved far from the starting structure.", "The crystal lies 13 meV per atom above another structure of this formula, one from our own calculations in space group P-1.", "At its size, the gap in r²SCAN+rVV10 is typically 20 to 40% too narrow, by our tests, and can be under half the real one."]}, "run_times": {"this_property": ["r²SCAN+rVV10 single point with electric field gradients (6 atoms, 280 k-points): 16 s on 4 vCPUs (AMD EPYC).", "r²SCAN+rVV10 single point (6 atoms, 280 k-points): 21 s on 4 vCPUs (AMD EPYC).", "Together these used 2.5 vCPU-minutes."]}}